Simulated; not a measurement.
{"formula": "K2RaSnTe4", "space_group": "I-42m", "property": "refractive index and optical absorption", "method": {"name": "r²SCAN+rVV10 by independent particles, moved to HSE06's gap, without excitons, local fields, phonons or spin–orbit coupling", "program": "dft", "known_error": "In our tests on 54 crystals with direct gaps over 1.2 eV, it missed the refractive index measured below the gap by 3% on average, while Abbe numbers were about a quarter too high, and absorption near the edge was often only half the measured."}, "notes": ["If p, d or f levels of Te form a band edge, spin–orbit coupling mixes them, which can brighten a weak or forbidden transition, though not one that parity forbids.", "The onsets share the error of HSE06's gap. In our tests on 150 semiconductors to which it gave 1 to 4 eV, HSE06 missed the measured gap by 0.3 eV on average, and was up to about 1 eV too narrow in ionic ones.", "Coordinates of k are in the reciprocal axes of the conventional cell.", "The remaining notes are on the crystal's structure and ground state.", "Nearly all the compounds of Ra from which the hull is built are copies of like elements' compounds, so a missing competing phase is likelier than usual.", "Without spin–orbit coupling, a narrow gap in r²SCAN+rVV10 of a compound of Sb, Te, Hg or Tl can be too wide as well as too narrow."], "caution": "Some of these results are doubtful; see the notes after them.", "structure": {"cell": {"a": 8.426, "c": 8.512}, "sites": [["K", "4c", 0, 0.5, 0], ["Ra", "2a", 0, 0, 0], ["Sn", "2b", 0, 0, 0.5], ["Te", "8i", 0.193, 0.193, 0.3139]], "relaxed_in": "r²SCAN+rVV10", "starting_structure": "a calculated one, made by putting other elements into a structure from the Materials Project or the Crystallography Open Database, with its cell estimated from like compounds, by learned potentials and a fit to DFT's volumes"}, "values": {"refractive_index_at_long_wavelengths": 2.53, "electronic_permittivity": 6.38, "refractive_index_at_589_nm": 2.95, "birefringence_at_long_wavelengths": 0.026, "birefringence_at_589_nm": 0.004, "abbe_number": null, "onset_of_direct_absorption_at_1_per_μm_eV": 2.29, "onset_above_band_gap_eV": 0.72, "onset_of_direct_absorption_at_10_per_μm_eV": 2.55, "direct_absorption_at_589_nm_per_μm": 0.35, "efficiency_of_an_ideal_solar_cell_0.5_μm_thick_by_direct_absorption_percent": 12.8}, "ground_state": {"method": "r²SCAN+rVV10", "program": "dft", "energy_above_hull_meV_per_atom": 0, "magnetic_order": "none"}, "notes_on_the_results": {"notes": ["Every transition is moved up by 0.45 eV, which makes the least direct gap 1.57 eV, as in HSE06. That is also its band gap.", "The transition across r²SCAN+rVV10's least direct gap, at the zone-boundary point k = (0, 0, 1), is forbidden or nearly so: its Kane energy 2|p|²/m is under 0.01 eV. The first transition at that point whose mean Kane energy is 1 eV or more lies 1.93 eV higher.", "Direct absorption that is under 1 per μm, but can still matter in a thick piece, begins at the least direct gap of 1.57 eV.", "The polarisations' onsets lie close together: their spread, from where one reaches 1 per μm to where all do, is 0.08 eV.", "Up to 9 eV, the mean ε₂, smoothed by 0.1 eV, has peaks of 8.6 at 2.8 eV, 11 at 5.0 eV and 8.2 at 6.1 eV.", "Light of 589 nm lies above the direct gap, so the index there is the real part of a complex one, which we haven't tested and which can change fast with the wavelength. The mean index rises by 1.0415 from 656 to 486 nm, for an Abbe number of 1.9, which doesn't count, since the crystal absorbs at or near those wavelengths.", "Sunlight (AM1.5G) offers 26.5 mA/cm² above the band gap of 1.57 eV, of which a film 500 nm thick on a mirror, with no reflection at its front, absorbs 11.1. With only the radiative loss of a perfect absorber with that gap, a film's efficiency would be 12.8%.", "Spin–orbit coupling, which is left out, narrows the band gap by 0.14 eV, but hardly changes the least direct one."]}, "run_times": {"this_property": ["HSE06 single point with band energies (8 atoms, 4×4×4 k-mesh, bands at 1 k-point): 38 s on 32 vCPUs (Intel Xeon).", "r²SCAN+rVV10 single point with independent-particle optics, 2 runs (8 atoms, 4×4×4 k-mesh): 46 s (1 k-point for the optics, 20 empty bands) and 5.0 min (57 empty bands, k·p interpolation between the k-points) on 4 vCPUs (Intel Xeon).", "Together these used 43 vCPU-minutes."]}}